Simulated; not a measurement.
{"guest": "Sb", "face": "Rh(110)", "about": "Sb in place of Rh, from the face inwards. That bears on whether it gathers at the face of a growing film of Rh, or is buried in it.", "method": "Plane-wave PAW DFT in VASP 6.6.1, with its usual datasets at 450 eV. rev-vdW-DF2 made the structures, from the proposals of the learned potential PET-MAD. RPBE, BEEF-vdW and r²SCAN+rVV10 are single points on those, with all lengths scaled to each one's own lattice. The face is an ideal one, in a small cell with no other defect, and energies are electronic unless they say otherwise. The slab is Rh48, 9.3 Å thick with its lowest 12 atoms held, in a cell of 0.61 nm² by 22.9 Å. Its k-mesh is 3×3 for structures and 4×4 shifted for energies, which are extrapolated from a Gaussian smearing of 0.2 eV, and have a dipole correction. The slab's runs have no spin, and each state was tested for a magnet from one start in rev-vdW-DF2. Against rev-vdW-DF2's, lengths are +1.2% in RPBE, +1.2% in BEEF-vdW, -0.3% in r²SCAN+rVV10. The guest is counted from SbH3 less 3/2 H2, in the gas, and the atom that it replaces from solid Rh.", "search": "One Rh atom was replaced in each of 4 of its planes. At each site, PET-MAD relaxed 32 starts up to 1.5 Å off the site, and DFT the lowest one or two that stayed within 2.4 Å of it and left the other atoms on theirs. Any structure in which whole planes of the film had slid was set aside, even if lower, since these values are for the unfaulted film. The guest may be lower between the atoms, on top of the face, or where a neighbour has filled the site, none of which is sought here, and nor is any barrier.", "known_errors": ["Our check against measurements, mostly quoted ones, had only lone atoms in pure metals, with no halogen and only two on a lattice site. It added the interstitials' zero-point energies. For the deepest H's energy against the enthalpy of solution in the bulk, in 14 cases (H), rev-vdW-DF2 was off by a mean 0.11 eV (24% of their mean size), and by 21% in the changes between them, which met our mark. The first figure is 42% in RPBE, 52% in BEEF-vdW and 23% in r²SCAN+rVV10. For the face's state against the deepest, beside the enthalpy of segregation, in 15 cases (C, S, Si and H), rev-vdW-DF2 was off by a mean 0.29 eV (23% of their mean size), and by 56% in the changes between them, which missed our mark. The first figure is 25% in RPBE, 25% in BEEF-vdW and 30% in r²SCAN+rVV10. Those on a lattice site were off by 0.70 eV (50%) and 0.75 eV (79%), against measurements that we had marked beforehand as weak.", "In random samples, the differences between a case's states and tops moved by a mean 0.01 eV (1% of their mean size) and at most 0.10 eV, in 174 cases, with two more k-points each way in rev-vdW-DF2. Lone atoms' formation energies then moved by a mean 0.01 eV (1% of their mean size) and at most 0.14 eV, in 171 cases. The Bader charges' grid wasn't tested.", "Our DFT code, a second code with its own datasets, differed on the energies between states and tops by a mean 0.02 eV (1% of their mean size) and at most 0.14 eV, in 122 cases, and in r²SCAN+rVV10 by a mean 0.02 eV (1% of their mean size) and at most 0.15 eV, in 122 cases. It didn't repeat the formation energies.", "On lattice sites, a larger slab moved those differences in rev-vdW-DF2 by a mean 0.11 eV (13% of their mean size) and at most 0.53 eV, in 18 cases, and the formation energies by a mean 0.09 eV (5% of their mean size) and at most 0.59 eV, in 20 cases.", "Between the atoms, a larger slab moved those differences in rev-vdW-DF2 by a mean 0.08 eV (4% of their mean size) and at most 0.37 eV, in 9 cases, and the formation energies by a mean 0.05 eV (4% of their mean size) and at most 0.20 eV, in 9 cases.", "With three times the starts, on the same potential, 1 of 119 states and 1 of 15 tops were new or over 0.05 eV lower."], "sites": [{"site_under_the_outermost_atoms_Å": 0.0, "the_guest_lies": "in the site", "formation_energy_eV": {"rev-vdW-DF2": -3.95, "RPBE": -3.27, "BEEF-vdW": -3.68, "r²SCAN+rVV10": -4.07, "range": "0.80 eV, 21% of their mean size", "signs": "agree"}, "energy_over_that_at_5.2_Å_eV": {"rev-vdW-DF2": -2.19, "RPBE": -1.89, "BEEF-vdW": -1.81, "r²SCAN+rVV10": -2.19, "range": "0.38 eV, 19% of their mean size", "signs": "agree"}, "in_rev-vdW-DF2": {"move_off_the_site_Å": 0.27, "height_over_the_clean_face's_outermost_atoms_Å": 0.27, "nearest_neighbours_Å": {"Rh": [2.73, 2.73, 2.76, 2.76, 2.77, 2.77, 2.87]}, "bader_charge_e": 0.45, "largest_move_of_a_film_atom_Å": 0.04, "it_and_its_neighbours_Å": "Sb 0.00 0.00 0.27; Rh 0.91 -2.56 0.03; Rh -0.91 2.56 0.03; Rh -1.35 -1.91 -1.20; Rh 1.35 1.91 -1.20; Rh -2.25 0.63 -1.21; Rh 2.25 -0.63 -1.21; Rh 0.00 0.00 -2.60"}}, {"site_under_the_outermost_atoms_Å": 1.2, "the_guest_lies": "in the site", "formation_energy_eV": {"rev-vdW-DF2": -2.53, "RPBE": -2.06, "BEEF-vdW": -2.51, "r²SCAN+rVV10": -2.68, "range": "0.62 eV, 25% of their mean size", "signs": "agree"}, "energy_over_that_at_5.2_Å_eV": {"rev-vdW-DF2": -0.76, "RPBE": -0.68, "BEEF-vdW": -0.64, "r²SCAN+rVV10": -0.8, "range": "0.16 eV, 22% of their mean size", "signs": "agree"}, "in_rev-vdW-DF2": {"move_off_the_site_Å": 0.26, "height_over_the_clean_face's_outermost_atoms_Å": -0.94, "nearest_neighbours_Å": {"Rh": [2.64, 2.64, 2.65, 2.65, 2.73, 2.73, 2.85, 2.85, 2.86, 2.86, 2.99]}, "bader_charge_e": 0.71, "largest_move_of_a_film_atom_Å": 0.14, "it_and_its_neighbours_Å": "Sb 0.00 0.00 -0.94; Rh -1.44 -1.97 0.07; Rh 1.44 1.97 0.07; Rh -2.36 0.62 0.07; Rh 2.36 -0.62 0.07; Rh -0.91 2.56 -1.17; Rh 0.91 -2.56 -1.17; Rh 1.35 1.91 -2.58; Rh -1.35 -1.91 -2.58; Rh -2.25 0.64 -2.58; Rh 2.26 -0.64 -2.58; Rh 0.00 0.00 -3.93"}}, {"site_under_the_outermost_atoms_Å": 4.0, "the_guest_lies": "in the site", "formation_energy_eV": {"rev-vdW-DF2": -1.84, "RPBE": -1.45, "BEEF-vdW": -1.93, "r²SCAN+rVV10": -1.95, "range": "0.50 eV, 28% of their mean size", "signs": "agree"}, "energy_over_that_at_5.2_Å_eV": {"rev-vdW-DF2": -0.08, "RPBE": -0.07, "BEEF-vdW": -0.06, "r²SCAN+rVV10": -0.08, "range": "0.02 eV, of values near zero", "signs": "agree"}, "in_rev-vdW-DF2": {"move_off_the_site_Å": 0.08, "height_over_the_clean_face's_outermost_atoms_Å": -3.88, "nearest_neighbours_Å": {"Rh": [2.71, 2.71, 2.72, 2.72, 2.72, 2.72, 2.73, 2.73, 2.73, 2.73, 2.76, 2.78]}, "bader_charge_e": 0.77, "largest_move_of_a_film_atom_Å": 0.09, "it_and_its_neighbours_Å": "Sb 0.00 0.00 -3.88; Rh 0.90 -2.56 -3.93; Rh -0.91 2.56 -3.93; Rh 1.36 1.92 -5.23; Rh -1.36 -1.92 -5.23; Rh 2.27 -0.64 -5.23; Rh -2.27 0.64 -5.23; Rh 1.37 1.93 -2.53; Rh -1.37 -1.93 -2.53; Rh 2.29 -0.64 -2.53; Rh -2.29 0.64 -2.53; Rh 0.00 0.00 -1.11; Rh 0.00 0.00 -6.66"}}, {"site_under_the_outermost_atoms_Å": 5.2, "the_guest_lies": "in the site", "formation_energy_eV": {"rev-vdW-DF2": -1.76, "RPBE": -1.38, "BEEF-vdW": -1.87, "r²SCAN+rVV10": -1.88, "range": "0.50 eV, 29% of their mean size", "signs": "agree"}, "in_rev-vdW-DF2": {"move_off_the_site_Å": 0.01, "height_over_the_clean_face's_outermost_atoms_Å": -5.22, "nearest_neighbours_Å": {"Rh": [2.7, 2.7, 2.7, 2.71, 2.71, 2.71, 2.71, 2.74, 2.76, 2.76, 2.76, 2.76]}, "bader_charge_e": 0.77, "largest_move_of_a_film_atom_Å": 0.11, "it_and_its_neighbours_Å": "Sb 0.00 0.00 -5.22; Rh 0.00 0.00 -7.92; Rh -1.36 -1.92 -3.90; Rh 1.36 1.92 -3.90; Rh 2.27 -0.64 -3.89; Rh -2.27 0.64 -3.89; Rh 0.90 -2.56 -5.21; Rh -0.90 2.56 -5.21; Rh 0.00 0.00 -2.48; Rh 1.37 1.93 -6.63; Rh -1.37 -1.93 -6.63; Rh -2.28 0.64 -6.63; Rh 2.28 -0.64 -6.63"}}], "run_times": ["a search with the learned potential PET-MAD, 5 runs (48 atoms): 47 to 74 s each on 16 vCPUs (AMD EPYC).", "rev-vdW-DF2 single point on a slab in our DFT code, 5 runs (48 atoms): 22 to 54 s each on 16 vCPUs (AMD EPYC, Intel Xeon).", "r²SCAN+rVV10 single point on a slab in our DFT code, 5 runs (48 atoms): 74 to 313 s each on 16 vCPUs (AMD EPYC, Intel Xeon)."]}